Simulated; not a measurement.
{"formula": "C28H28Cl2Sn2", "space_group": "P-1", "property": "band gap under pressure", "method": {"name": "r²SCAN+rVV10, from cells of slightly less and more volume with the shape and atoms relaxed, at 0 K", "program": "dft", "known_error": "In our tests of r²SCAN on nine mostly stiff crystals without moments, the gap's dE/d ln V was on average 1.0 eV from the measured one and its dE/dP 7 meV per GPa, though a soft crystal's error per GPa can be many times that."}, "notes": ["The slopes leave out spin–orbit coupling, which can change them.", "The remaining notes are on the crystal's structure and ground state.", "In a crystal of molecules, the gap in r²SCAN+rVV10 was typically 35 to 45% narrower than by G₀W₀ in our tests."], "caution": "The crystal's structure or ground state is in some doubt; see the notes after the results.", "values": {"gap_slope_with_pressure_meV_per_GPa": null, "gap_slope_with_log_volume_eV": null, "least_direct_gap_slope_with_log_volume_eV": null, "hydrostatic_bulk_modulus_GPa": null}, "structure": {"cell": {"a": 5.941, "b": 9.097, "c": 12.57, "alpha": 100.38, "beta": 100.02, "gamma": 101.66}, "sites": [["Sn", "2i", 0.1236, 0.3902, 0.1837], ["C", "2i", 0.0061, 0.2413, 0.3769], ["C", "2i", 0.0233, 0.9354, 0.9584], ["C", "2i", 0.0501, 0.1901, 0.4747], ["C", "2i", 0.1186, 0.223, 0.0385], ["C", "2i", 0.1411, 0.7317, 0.2586], ["C", "2i", 0.192, 0.3145, 0.3359], ["C", "2i", 0.2502, 0.6322, 0.1993], ["C", "2i", 0.2177, 0.8904, 0.2727], ["C", "2i", 0.2805, 0.211, 0.5325], ["C", "2i", 0.4225, 0.3362, 0.395], ["C", "2i", 0.4363, 0.6938, 0.1539], ["C", "2i", 0.4036, 0.9508, 0.2272], ["C", "2i", 0.4662, 0.2843, 0.4924], ["C", "2i", 0.5126, 0.8527, 0.1681], ["H", "2i", 0.0188, 0.0413, 0.1244], ["H", "2i", -0.006, 0.6858, 0.2934], ["H", "2i", 0.0471, 0.2616, 0.9652], ["H", "2i", 0.0964, 0.8678, 0.4953], ["H", "2i", 0.1744, 0.7761, 0.6671], ["H", "2i", 0.2115, 0.9383, 0.9763], ["H", "2i", 0.1322, 0.9671, 0.3186], ["H", "2i", 0.3023, 0.2225, 0.0391], ["H", "2i", 0.3161, 0.1709, 0.6085], ["H", "2i", 0.3421, 0.1004, 0.8669], ["H", "2i", 0.3541, 0.6966, 0.4621], ["H", "2i", 0.5242, 0.6192, 0.1077], ["H", "2i", 0.4616, 0.0744, 0.2371], ["H", "2i", 0.5703, 0.3952, 0.3664], ["Cl", "2i", 0.2936, 0.6256, 0.8347]], "relaxed_in": "r²SCAN+rVV10", "starting_structure": "a measured one from the Crystallography Open Database"}, "ground_state": {"method": "r²SCAN+rVV10", "program": "dft", "energy_above_hull_meV_per_atom": 174, "band_gap_eV": 4.13, "band_gap_with_spin_orbit_eV": 4.12, "magnetic_order": "none"}, "notes_on_the_results": {"notes": ["Under pressure the structure rearranges, with atoms moving by up to 0.13 Å, so the numbers that follow may be far off, and don't count as results. With 2% less and more volume (steps of 0.02 in ln V), and the shape and atoms relaxed, the pressure changes by +0.17 and −0.17 GPa, which is a bulk modulus of 8.5 GPa. Each 1% of volume changes a by 1.03%, b by −0.16% and c by 0.25%, and the angles too. The r²SCAN+rVV10 gap changes by −80 meV when squeezed and by +66 meV when stretched. Those make no single slope. The squeezed side alone gives a dE/d ln V of 4.01 eV and the stretched side 3.30, and neither counts as a result. The least direct gap changes by −80 meV when squeezed and by +72 meV when stretched, so its dE/d ln V is 3.80 eV and its dE/dP is −446.3 meV per GPa.", "The remaining notes are on the crystal's structure and ground state.", "Its volume ends 9% smaller and its cell's a ends 7% shorter than in the measured structure from which it began. The calculation leaves out thermal and zero-point expansion."]}, "run_times": {"this_property": ["r²SCAN+rVV10 relaxation in a fixed cell, 11 runs (60 atoms, 72 k-points): from 29 s (1 step) to 2.9 min (7 steps) on 16 vCPUs (Intel Xeon), summing to 20 min.", "r²SCAN+rVV10 single point with band energies, 3 runs (60 atoms, 16 k-points): from 25 s to 34 s (both of those: bands at 47 k-points) on 16 vCPUs (Intel Xeon), summing to 90 s.", "Together these used 5.7 vCPU-hours."]}}